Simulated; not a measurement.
{"formula": "CuSiO3·H2O", "space_group": "R-3", "property": "the elastic constants, and the bulk, shear and Young's moduli", "method": {"name": "small strains, starting from the crystal as relaxed in r²SCAN", "program": "VASP 6.6.1", "run_in": "r²SCAN", "as_run": ["VASP strained the relaxed crystal, in r²SCAN."], "in_general": "The cell is strained slightly along each independent direction, its atoms are relaxed, and the elastic constants are read from the stresses, in the ground state's own method and magnetic order. The moduli are Hill's means for a dense polycrystal at 0 K. They say how a perfect crystal gives at first, and nothing of when it yields or breaks. Our DFT code, VASP or ABINIT gives the forces and stresses, and our own scripts fit the constants to them. Outside our DFT code they also relax the atoms, and they correct VASP's stress for its cutoff."}, "notes": ["VASP strained the relaxed crystal, in r²SCAN."], "values": {"bulk_modulus_in_GPa": 100, "shear_modulus_in_GPa": 44, "Young's_modulus_in_GPa": 115}, "structure": {"cell": {"a": 14.574, "c": 7.747}, "sites": [["Cu", "18f", 0.0029, 0.4058, 0.4355], ["H", "18f", 0.028, 0.1522, 0.9552], ["H", "18f", 0.0616, 0.8868, 0.1912], ["Si", "18f", 0.0417, 0.8244, 0.5413], ["O", "18f", 0.0195, 0.7194, 0.4353], ["O", "18f", 0.0444, 0.8625, 0.0722], ["O", "18f", 0.0657, 0.5583, 0.3823], ["O", "18f", 0.0714, 0.1805, 0.4162]], "relaxed_in": "r²SCAN", "starting_structure": "a measured one from the Crystallography Open Database"}, "notes_on_the_results": {"notes": ["Elastic constants in GPa (atoms relaxed under strains of about 1%, x along a and y in the plane of a and b, averaged over magnetic domains): C₁₁ = 161, C₁₂ = 75.4, C₁₃ = 63.1, C₃₃ = 174, C₄₄ = 43.7, C₁₄ = 11.7, C₁₅ = 5.8.", "A polycrystal, by Hill's mean: bulk modulus 100 GPa, shear modulus 43.7 GPa, Young's modulus 115 GPa, Poisson's ratio 0.31."]}, "run_times": {"this_calculation": ["The learned potential PET-OMat, finite-difference Hessian to precondition DFT's relaxation, 13 runs (48 atoms): 25 to 45 s each on 4 vCPUs (AMD EPYC), summing to 7.2 min.", "VASP, r²SCAN relaxation in a fixed cell for the elastic constants, 13 runs (48 atoms, 48 k-points, spin-polarised): from 37 min (2 steps) to 2.4 h (7 steps) on 32 vCPUs, summing to 19 h.", "Together these used 618 vCPU-hours."]}}